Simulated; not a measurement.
{"formula": "ZnSe", "space_group": "F-43m", "property": "the elastic constants, and the bulk, shear and Young's moduli", "method": {"name": "small strains, starting from the crystal as relaxed in optB86b-vdW", "program": "VASP 6.6.1", "run_in": "optB86b-vdW", "as_run": ["VASP strained the relaxed crystal, in optB86b-vdW."], "in_general": "The cell is strained slightly along each independent direction, its atoms are relaxed, and the elastic constants are read from the stresses, in the ground state's own method and magnetic order. The moduli are Hill's means for a dense polycrystal at 0 K. They say how a perfect crystal gives at first, and nothing of when it yields or breaks. Our DFT code, VASP or ABINIT gives the forces and stresses, and our own scripts fit the constants to them. Outside our DFT code they also relax the atoms, and they correct VASP's stress for its cutoff."}, "notes": ["VASP strained the relaxed crystal, in optB86b-vdW."], "values": {"bulk_modulus_in_GPa": 61, "shear_modulus_in_GPa": 27, "Young's_modulus_in_GPa": 71}, "structure": {"cell": {"a": 5.691}, "sites": [["Zn", "4a", 0, 0, 0], ["Se", "4c", 0.25, 0.25, 0.25]], "relaxed_in": "optB86b-vdW", "starting_structure": "a measured one from the Crystallography Open Database"}, "notes_on_the_results": {"notes": ["Elastic constants in GPa (atoms relaxed under strains of about 1%): C₁₁ = 82.8, C₁₂ = 49.6, C₄₄ = 37.6.", "A polycrystal, by Hill's mean: bulk modulus 60.7 GPa, shear modulus 27.1 GPa, Young's modulus 70.7 GPa, Poisson's ratio 0.31."]}, "run_times": {"this_calculation": ["The learned potential PET-OMat, finite-difference Hessian to precondition DFT's relaxation, 2 runs (2 atoms): 9 s each on 4 vCPUs (AMD EPYC).", "VASP, optB86b-vdW relaxation in a fixed cell for the elastic constants, 2 runs (2 atoms, 7×7×7 k-mesh, 2 steps): 26 to 37 s each on 16 vCPUs (AMD EPYC).", "Together these used 18 vCPU-minutes."]}}